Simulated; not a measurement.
{"formula": "ZnIrSbO6", "space_group": "P4_2nm", "property": "lattice thermal conductivity", "of": {"temperature_K": 600}, "method": {"name": "the phonons' Boltzmann equation with three-phonon, four-phonon and isotope scattering but none by spins, and wave-like tunnelling between branches, on forces from r²SCAN", "program": "The DFT code, phono3py 4.13 and FourPhonon 1.3, with our own scripts for the force constants", "known_error": "In our test of r²SCAN near 300 K on 44 crystals that are bonded in three dimensions, it lay typically 13% above single crystals' measured values and 50% above polycrystals', and one in ten was off by a factor of 2. None of those was a metal or a magnet, or held hydrogen."}, "notes": ["The crystal is taken as perfectly ordered, and any mixing of its elements on one kind of site, as in a solid solution, would usually lower the conductivity, and greatly if their masses differ widely.", "The conductivity is a mean over directions, for the perfect lattice as it is at 0 K, whether or not that survives to this temperature.", "The force constants were fitted to the forces in 40 randomly displaced supercells, with Born charges found by perturbation theory with PBEsol+U, on the crystal as relaxed in that, with a U of 2.5 eV on Ir.", "The forces are those of the antiferromagnetic state that was calculated, at 0 K. Heat that the spins carry is left out, and so is their scattering of phonons. That scattering would lower the lattice's part, above all where the spins are disordered. In our test at 300 K, MnF₂, MnO and MnTe, and NiO and Fe₂O₃ with a U, came out at 0.7 to 1.4 times their measured conductivities, but Cr₂O₃ at 3.4 times.", "The strongest bonds set the cubic forces' share, which says little of a loosely held atom.", "The carriers' medians are weighted by the heat that each mode carries, and that of the free path needn't be the product of the other two. These medians follow whichever modes still carry the heat, so more scattering can raise them.", "Branches are counted from the lowest at each wavevector.", "The phonons' mesh has 405 wavevectors, and a listed mode's share of the heat is that of all its equivalent wavevectors together. The modes nearest Γ also stand for the longer waves that the mesh misses, so their shares, and those of the lowest frequencies, depend on the mesh.", "Tunnelling between branches is in the conductivity, and is left out of the shares of the heat and of the medians.", "The heat capacity and the diffusivity too are the vibrations' alone.", "Wavevectors q are in the reciprocal axes of the conventional cell.", "The values leave out spin–orbit coupling.", "The remaining notes are on the crystal's structure and ground state.", "The magnetic orders were compared without spin–orbit coupling, which is strong on Ir, and can change which is lowest.", "r²SCAN can choose the wrong magnetic order, or give one to a crystal that really has none."], "caution": "The crystal's structure or ground state is in some doubt; see the notes after the results.", "values": {"conductivity_W_per_m_K": 8.0, "conductivity_by_axis_W_per_m_K": {"a": 7.5, "b": 7.5, "c": 9.0}, "isotopically_pure_conductivity_W_per_m_K": 8.1, "conductivity_in_100_nm_grains_W_per_m_K": 5.7, "conductivity_by_axis_within_one_100_nm_grain_W_per_m_K": {"a": 5.5, "b": 5.5, "c": 6.0}, "frequency_below_which_heat_is_carried_in_100_nm_grains_cm-1": {"50%": 91, "90%": 207}, "percent_of_heat_by_the_lowest_three_branches_in_100_nm_grains": 61, "lattice_thermal_diffusivity_mm2_per_s": 2.3, "isochoric_heat_capacity_MJ_per_m3_K": 3.44, "heat_carriers": {"median_free_path_nm": 31, "median_speed_km_per_s": 3.3, "median_lifetime_ps": 7.7, "percent_of_heat_capacity_that_carries_half_the_heat": 0.92}, "frequency_below_which_heat_is_carried_cm-1": {"50%": 77, "90%": 180}, "percent_of_heat_by_frequency_cm-1": {"0 to 50": 23, "50 to 75": 25, "75 to 100": 19, "100 to 125": 14, "125 to 150": 7, "150 to 175": 2, "175 to 200": 3, "200 to 225": 2, "225 to 250": 1, "over 250": 5}, "percent_of_heat_by_branch": {"1": 31, "2": 19, "3": 20, "4": 6, "5": 6, "6": 1, "7 to 54": 18}, "modes_that_carry_the_most_heat": [{"branch": 3, "at": "q = (1/9, 0, 1/5)", "equivalent_wavevectors": 8, "frequency_cm-1": 70, "speed_km_per_s": 6.5, "lifetime_ps": 13, "percent_of_heat": 4.7}, {"branch": 1, "at": "q = (1/9, 0, 0)", "equivalent_wavevectors": 4, "frequency_cm-1": 28, "speed_km_per_s": 3.5, "lifetime_ps": 61, "percent_of_heat": 3.9}, {"branch": 3, "at": "q = (1/9, 0, 0)", "equivalent_wavevectors": 4, "frequency_cm-1": 46, "speed_km_per_s": 5.6, "lifetime_ps": 21, "percent_of_heat": 3.5}, {"branch": 3, "at": "q = (0, 0, 1/5)", "equivalent_wavevectors": 2, "frequency_cm-1": 52, "speed_km_per_s": 7.2, "lifetime_ps": 28, "percent_of_heat": 3.2}, {"branch": 1, "at": "q = (1/9, 0, 1/5)", "equivalent_wavevectors": 8, "frequency_cm-1": 36, "speed_km_per_s": 3.3, "lifetime_ps": 30, "percent_of_heat": 2.8}, {"branch": 1, "at": "q = (1/9, 1/9, 1/5)", "equivalent_wavevectors": 8, "frequency_cm-1": 36, "speed_km_per_s": 2.9, "lifetime_ps": 35, "percent_of_heat": 2.3}, {"branch": 3, "at": "q = (1/9, 1/9, 1/5)", "equivalent_wavevectors": 8, "frequency_cm-1": 90, "speed_km_per_s": 6.1, "lifetime_ps": 7.2, "percent_of_heat": 2.1}, {"branch": 1, "at": "q = (2/9, 1/9, 1/5)", "equivalent_wavevectors": 16, "frequency_cm-1": 56, "speed_km_per_s": 3.5, "lifetime_ps": 13, "percent_of_heat": 2.1}], "heat_capacity_weighted_anharmonic_linewidth_percent_of_frequency": 2.3, "cubic_forces_at_classical_thermal_displacements_percent_of_harmonic": 19, "four_phonon_percent_of_heat_carrying_phonons_scattering": 9, "tunnelling_percent_of_conductivity": 6}, "structure": {"cell": {"a": 4.602, "c": 9.385}, "sites": [["Zn", "2a", 0, 0, 0], ["Ir", "2a", 0, 0, 0.3345], ["Sb", "2a", 0, 0, 0.6676], ["O", "4c", 0.1888, 0.1888, 0.4966], ["O", "4c", 0.195, 0.195, 0.1711], ["O", "4c", 0.2034, 0.2034, 0.8286]], "relaxed_in": "r²SCAN", "starting_structure": "a calculated one from the Alexandria database"}, "ground_state": {"method": "r²SCAN", "program": "dft", "energy_above_hull_meV_per_atom": 34, "magnetic_order": "antiferromagnetic"}, "notes_on_the_results": {"notes": ["The conductivity would be 10% higher without four-phonon scattering, and 1% higher in the relaxation-time approximation.", "Our own correction for the longest sound waves, which phono3py's mesh samples poorly, gives 12% of the conductivity.", "The grains' walls are taken to scatter every phonon. The conductivity in grains includes 0.52 W/(m K) of tunnelling, which was calculated again with the walls' scattering added to the modes' widths. The values by axis within one grain include tunnelling.", "Tunnelling isn't calculated again for the mean values without four-phonon scattering and with one isotope of each element, but is held at 0.51 W/(m K).", "By the fitted force constants, the lowest optical mode at Γ is 102 cm⁻¹, moving the atoms mostly perpendicular to c, with 44% of its kinetic energy on Sb, 38% on Ir and 12% on O; and the lowest mode of the waves that double the cell, at Z, is 60 cm⁻¹, moving the atoms mostly perpendicular to c, with 37% of its kinetic energy on Ir, 28% on Sb, 18% on Zn and 17% on O. A mode can be low because its atoms are heavy, so these shares needn't show which atom is held most loosely.", "A separate calculation of its harmonic spectrum, by frozen waves, found no imaginary mode at its own wavevectors.", "The remaining notes are on the crystal's structure and ground state.", "Without a U, the gap in r²SCAN of a compound with moments on an open d shell can be several times too narrow.", "By the formula's charges, its Ir has four 5d electrons, and in an octahedron spin–orbit coupling usually leaves such an ion with no moment (J = 0). So the real crystal may well have no moments on Ir, and no order of them. In our tests K₂OsBr₆ and Ba₂YIrO₆ kept their moments even with the coupling, though both are really non-magnetic (Warzanowski et al., doi:10.1103/PhysRevB.108.125120, 2023; and Hammerath et al., arXiv:1707.06027, 2017)."]}, "run_times": {"this_property": ["Drawing of randomly displaced supercells: 3 s on 4 vCPUs (AMD EPYC).", "r²SCAN single point, 44 runs (spin-polarised): from 29 s (108 atoms, 6 k-points) to 3.5 min (180 atoms, 12 k-points) on 16 vCPUs, summing to 54 min.", "PBEsol+U single point, 2 runs (36 atoms, 32 k-points, spin-polarised): 22 to 28 s each on 4 vCPUs (AMD EPYC).", "PBEsol+U single point, 2 runs (36 atoms, spin-polarised): 18 s (100 k-points) and 23 s (128 k-points) on 16 vCPUs (AMD EPYC).", "PBEsol+U search for the lowest filling of the orbitals (36 atoms, 9 k-points, spin-polarised, light settings): 18 s on 4 vCPUs (AMD EPYC).", "PBEsol+U relaxation (36 atoms, 75 k-points, spin-polarised, 6 steps): 30 s on 16 vCPUs (AMD EPYC).", "PBEsol+U single point with band energies, 2 runs (36 atoms, 100 k-points, spin-polarised): 23 s (bands at 13 k-points) and 42 s (bands at 36 k-points) on 16 vCPUs (AMD EPYC).", "PBEsol+U DFPT permittivity and Born charges with their ground state (36 atoms, 100 k-points, further k-points of its own for the field's response, spin-polarised): 2.1 min on 16 vCPUs (AMD EPYC).", "phono3py and FourPhonon, phonon Boltzmann transport with three-phonon scattering and randomly sampled four-phonon processes, after a fit of force constants to given forces (18 atoms, 405 three-phonon q-points): 2.5 min on 16 vCPUs (AMD EPYC).", "Together these used 16 vCPU-hours."]}}